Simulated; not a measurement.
{"material": "Pb(001) on HfO₂(−111) (baddeleyite structure)", "family": "metal films on oxides and halides", "design": {"metal": "Pb(001)", "substrate": "HfO2(-111)"}, "interface": "Pb(001) on HfO₂(−111) (baddeleyite structure)", "metal_structure": "fcc", "model": "A clean film on a clean face, at 0 K. It is strained to a common cell with at least six of its atoms to a layer, and never to a smaller one or a multiple of that, even where the two lattices match, so it usually meets the face at many different sites. The work of adhesion is the work to part them, or twice the metal's surface energy if that is less. The contact angle follows from it by the Young–Dupré equation.", "method": "r²SCAN+rVV10 with PAW at 450 eV, in the DFT code. The learned potential PET-MAD searched for the face's reconstruction and the film's placing, and DFT relaxed the lowest that it found, with the ceramic's lower half held and the film's outer layers rigid. There is no dipole correction. Each material's crystal and surface energy, and an insulator's band edges, were calculated once beforehand, and aren't among this design's timed runs.", "check_against_measurements": {"summary": "The work of adhesion was compared with published wetting, mostly read at second hand (Harding 1970, Ogino 1973, Li 1992, Gladkikh 2015, and others). Nearly all is of liquid drops, whose works were divided by 0.78, the median ratio of the liquids' measured tensions to the calculated surface energies. On 46 pairs, changes were 0.73 J/m² off, against 0.84 for predicting none, but changes of substrate alone were no better than predicting none, and Fe, Co and Ni on silica came out about 1 J/m² too low. So the least change is supported only for a change of metal. A single contact angle, fitted to all pairs, does better, at 0.60. Pairs that reacted in the laboratory were left out, though some are allowed here, such as Ti on MgO. The angle was not scored, and the height and the barrier are unchecked. Three pairs that were found later, on Y₂O₃ and BaTiO₃, were missed by 0.4 to 0.6 J/m², and leave those figures nearly as they are. Only 16 of the listed crystals were compared, so the rest are unchecked, as are films of Sb, Bi and compounds.", "properties": {"work of adhesion": {"bar": "missed, with an error in a change of 0.73 J/m² where at most 0.45 was allowed, and 73% of signs right where 80% were needed", "least_change_taken_as_resolved": "0.8 J/m²"}}, "failed": {"a work of adhesion's change between two substrates": "an error in a change of 0.68 J/m², against a bar of 0.45 and 0.60 for predicting no change"}}, "work_of_adhesion_J_per_m2": 0.45, "work_to_part_J_per_m2": 0.45, "work_to_part_before_sides_relax_J_per_m2": 0.51, "work_to_part_by_PET_MAD_J_per_m2": 0.22, "given_back_as_sides_relax_J_per_m2": {"film": 0.01, "ceramic": 0.04}, "contact_angle_degrees": 92, "metal_surface_energy_J_per_m2": 0.47, "ceramic_surface_energy_mean_of_both_faces_J_per_m2": 1.49, "first_layer_above_highest_ceramic_atom_angstrom": 2.39, "first_layer_to_nearest_ceramic_atom": {"Pb–O": {"least_angstrom": 2.5, "mean_angstrom": 3.14, "film_atoms": 11, "film_atoms_near_the_least": 3, "near_means_within_angstrom": 0.35}, "Pb–Hf": {"least_angstrom": 3.59, "mean_angstrom": 3.84, "film_atoms": 11, "film_atoms_near_the_least": 9, "near_means_within_angstrom": 0.35}}, "in_the_top_angstrom_of_a_cell_of_the_bare_face": "4 O and 1 Hf", "area_angstrom2": 131.0, "film_principal_strains": [0.0362, -0.0636], "angle_as_laid_between_film_shortest_in_plane_bond_and_face_shortest_repeat_degrees": 32.6, "k_mesh": [4, 2, 1], "electron_barrier_with_HSE06_edges_eV": 1.58, "ceramic_HSE06_gap_on_its_mesh_eV": 5.71, "barrier_range_over_the_middle_atoms_eV": 0.94, "barrier_definition": "The bulk's HSE06 conduction edge, lined up on the electrostatic potential at the slab's middle atoms, less the slab's r²SCAN+rVV10 Fermi level. The range is the span of those atoms' line-ups. That span is between single sites of a thin, relaxed slab, and isn't the mean's error. In 173 test designs the innermost atoms alone moved the mean by at most about 0.25 eV.", "bulk_HSE06_and_r2SCAN_edges_seconds_on_16_CPUs": 60, "crystals": ["HfO₂ is indexed in P21/c, with a = 5.092 Å, b = 5.184 Å, c = 5.259 Å, β = 99.3°, as DFT relaxed it."], "structure_relaxed_by_PET_MAD": {"cell_angstrom": [[-3.48, 6.513, 0.0], [-16.626, -6.513, 0.0], [0.0, 0.0, 30.105]], "elements": ["O", "O", "O", "O", "O", "O", "O", "O", "O", "Hf", "Hf", "Hf", "O", "O", "O", "Hf", "Hf", "Hf", "Hf", "Hf", "Hf", "O", "O", "O", "Hf", "Hf", "Hf", "O", "O", "O", "O", "O", "O", "O", "O", "O", "O", "O", "O", "O", "O", "O", "O", "O", "O", "Hf", "Hf", "Hf", "O", "O", "O", "Hf", "Hf", "Hf", "Hf", "Hf", "Hf", "O", "O", "O", "Hf", "Hf", "Hf", "O", "O", "O", "O", "O", "O", "O", "O", "O", "O", "O", "O", "O", "O", "O", "O", "O", "O", "Hf", "Hf", "Hf", "O", "O", "O", "Hf", "Hf", "Hf", "Hf", "Hf", "Hf", "O", "O", "O", "Hf", "Hf", "Hf", "O", "O", "O", "O", "O", "O", "O", "O", "O", "Pb", "Pb", "Pb", "Pb", "Pb", "Pb", "Pb", "Pb", "Pb", "Pb", "Pb", "Pb", "Pb", "Pb", "Pb", "Pb", "Pb", "Pb", "Pb", "Pb", "Pb", "Pb", "Pb", "Pb", "Pb", "Pb", "Pb", "Pb", "Pb", "Pb", "Pb", "Pb", "Pb", "Pb", "Pb", "Pb", "Pb", "Pb", "Pb", "Pb", "Pb", "Pb", "Pb", "Pb"], "positions_angstrom": [[-11.702, 1.59, 5.5], [-4.999, 1.59, 5.5], [-14.924, -4.924, 5.5], [-8.753, 2.442, 5.941], [-2.051, 2.442, 5.941], [-11.975, -4.071, 5.941], [-6.738, -0.733, 6.031], [-3.516, 5.781, 6.031], [-13.44, -0.733, 6.031], [-6.756, 1.502, 6.378], [-16.68, -5.011, 6.378], [-13.458, 1.502, 6.378], [-6.609, 3.618, 6.38], [-16.533, -2.896, 6.38], [-9.831, -2.896, 6.38], [-8.599, 4.388, 6.647], [-18.523, -2.125, 6.647], [-11.821, -2.125, 6.647], [-5.298, 5.097, 6.925], [-15.222, -1.416, 6.925], [-8.52, -1.416, 6.925], [-3.756, -0.54, 6.684], [-17.16, -0.54, 6.684], [-10.458, -0.54, 6.684], [-10.348, 1.513, 6.936], [-3.646, 1.513, 6.936], [-13.57, -5.0, 6.936], [-10.55, 3.661, 7.434], [-3.848, 3.661, 7.434], [-13.772, -2.853, 7.434], [-8.352, 0.548, 7.64], [-1.65, 0.548, 7.64], [-15.055, 0.548, 7.64], [-12.287, 1.445, 7.983], [-5.585, 1.445, 7.983], [-15.509, -5.068, 7.983], [-8.364, 4.091, 8.615], [-18.288, -2.422, 8.615], [-11.586, -2.422, 8.615], [-5.583, 4.788, 8.985], [-15.507, -1.725, 8.985], [-8.805, -1.725, 8.985], [-10.072, 1.727, 9.221], [-3.37, 1.727, 9.221], [-13.294, -4.787, 9.221], [-6.836, -2.6, 9.527], [-3.614, 3.913, 9.527], [-13.538, -2.6, 9.527], [-6.632, -0.571, 9.63], [-3.41, 5.942, 9.63], [-13.334, -0.571, 9.63], [-8.576, 0.314, 9.787], [-1.874, 0.314, 9.787], [-15.278, 0.314, 9.787], [-12.046, 0.984, 9.957], [-5.344, 0.984, 9.957], [-15.268, -5.53, 9.957], [-7.279, 1.89, 10.123], [-17.204, -4.624, 10.126], [-13.984, 1.89, 10.126], [-7.102, 3.919, 10.222], [-17.025, -2.592, 10.222], [-10.325, -2.59, 10.224], [-3.817, -0.423, 10.562], [-17.224, -0.425, 10.566], [-10.521, -0.425, 10.558], [-11.813, 3.03, 10.786], [-5.108, 3.028, 10.786], [-15.033, -3.488, 10.788], [-9.034, 3.739, 11.161], [-2.333, 3.735, 11.16], [-12.261, -2.778, 11.164], [-1.634, -0.075, 11.817], [-15.039, -0.086, 11.811], [-8.333, -0.076, 11.814], [-12.249, 0.753, 12.13], [-5.541, 0.75, 12.133], [-15.471, -5.769, 12.137], [-6.837, 4.189, 12.346], [-16.765, -2.334, 12.35], [-10.066, -2.329, 12.35], [-3.608, -0.182, 12.766], [-16.994, -0.186, 12.782], [-10.284, -0.18, 12.782], [-10.166, 1.861, 13.123], [-3.462, 1.853, 13.137], [-13.386, -4.664, 13.128], [-12.09, 2.742, 12.825], [-5.393, 2.734, 12.826], [-15.312, -3.778, 12.829], [-8.791, 3.444, 13.127], [-2.091, 3.436, 13.12], [-12.014, -3.074, 13.129], [-7.312, -2.278, 13.38], [-4.088, 4.234, 13.37], [-14.016, -2.284, 13.38], [-3.911, 6.328, 13.382], [-13.824, -0.18, 13.371], [-7.157, -0.176, 13.408], [-7.177, 2.046, 13.714], [-17.096, -4.48, 13.729], [-13.882, 2.035, 13.716], [-5.151, -1.114, 13.834], [-18.558, -1.123, 13.831], [-11.864, -1.111, 13.828], [-2.231, -0.287, 14.318], [-15.62, -0.295, 14.314], [-8.943, -0.279, 14.314], [-5.688, 1.166, 16.956], [-2.808, -0.452, 16.647], [-3.679, 4.115, 16.963], [-10.407, 0.09, 16.751], [-7.753, -1.811, 16.92], [-8.47, 2.956, 16.923], [-15.494, -1.106, 16.641], [-12.674, -3.003, 16.911], [-13.309, 1.775, 16.904], [-17.488, -4.067, 16.902], [-18.221, 0.641, 16.934], [-6.078, 3.564, 19.289], [-3.309, 1.803, 19.353], [-0.505, 0.042, 19.294], [-10.932, 2.36, 19.328], [-8.136, 0.598, 19.3], [-5.372, -1.187, 19.298], [-15.765, 1.169, 19.271], [-12.977, -0.607, 19.205], [-10.221, -2.344, 19.242], [-17.87, -1.749, 19.317], [-15.05, -3.531, 19.313], [-5.715, 1.219, 22.128], [-2.938, -0.557, 22.128], [-3.641, 4.18, 22.128], [-10.565, 0.035, 22.128], [-7.788, -1.742, 22.128], [-8.492, 2.995, 22.128], [-15.416, -1.149, 22.128], [-12.639, -2.926, 22.128], [-13.342, 1.811, 22.128], [-17.49, -4.11, 22.128], [-18.193, 0.627, 22.128], [-6.066, 3.588, 24.605], [-3.289, 1.811, 24.605], [-0.512, 0.035, 24.605], [-10.917, 2.403, 24.605], [-8.14, 0.627, 24.605], [-5.363, -1.149, 24.605], [-15.768, 1.219, 24.605], [-12.991, -0.557, 24.605], [-10.214, -2.334, 24.605], [-17.842, -1.742, 24.605], [-15.065, -3.518, 24.605]]}, "structure_relaxed_by_DFT": {"cell_angstrom": [[-3.48, 6.513, 0.0], [-16.626, -6.513, 0.0], [0.0, 0.0, 30.105]], "elements": ["O", "O", "O", "O", "O", "O", "O", "O", "O", "Hf", "Hf", "Hf", "O", "O", "O", "Hf", "Hf", "Hf", "Hf", "Hf", "Hf", "O", "O", "O", "Hf", "Hf", "Hf", "O", "O", "O", "O", "O", "O", "O", "O", "O", "O", "O", "O", "O", "O", "O", "O", "O", "O", "Hf", "Hf", "Hf", "O", "O", "O", "Hf", "Hf", "Hf", "Hf", "Hf", "Hf", "O", "O", "O", "Hf", "Hf", "Hf", "O", "O", "O", "O", "O", "O", "O", "O", "O", "O", "O", "O", "O", "O", "O", "O", "O", "O", "Hf", "Hf", "Hf", "O", "O", "O", "Hf", "Hf", "Hf", "Hf", "Hf", "Hf", "O", "O", "O", "Hf", "Hf", "Hf", "O", "O", "O", "O", "O", "O", "O", "O", "O", "Pb", "Pb", "Pb", "Pb", "Pb", "Pb", "Pb", "Pb", "Pb", "Pb", "Pb", "Pb", "Pb", "Pb", "Pb", "Pb", "Pb", "Pb", "Pb", "Pb", "Pb", "Pb", "Pb", "Pb", "Pb", "Pb", "Pb", "Pb", "Pb", "Pb", "Pb", "Pb", "Pb", "Pb", "Pb", "Pb", "Pb", "Pb", "Pb", "Pb", "Pb", "Pb", "Pb", "Pb"], "positions_angstrom": [[-11.702, 1.59, 5.5], [-4.999, 1.59, 5.5], [-14.924, -4.924, 5.5], [-8.753, 2.442, 5.941], [-2.051, 2.442, 5.941], [-11.975, -4.071, 5.941], [-6.738, -0.733, 6.031], [-3.516, 5.781, 6.031], [-13.44, -0.733, 6.031], [-6.756, 1.502, 6.378], [-16.68, -5.011, 6.378], [-13.458, 1.502, 6.378], [-6.609, 3.618, 6.38], [-16.533, -2.896, 6.38], [-9.831, -2.896, 6.38], [-8.599, 4.388, 6.647], [-18.523, -2.125, 6.647], [-11.821, -2.125, 6.647], [-5.298, 5.097, 6.925], [-15.222, -1.416, 6.925], [-8.52, -1.416, 6.925], [-3.756, -0.54, 6.684], [-17.16, -0.54, 6.684], [-10.458, -0.54, 6.684], [-10.348, 1.513, 6.936], [-3.646, 1.513, 6.936], [-13.57, -5.0, 6.936], [-10.55, 3.661, 7.434], [-3.848, 3.661, 7.434], [-13.772, -2.853, 7.434], [-8.352, 0.548, 7.64], [-1.65, 0.548, 7.64], [-15.055, 0.548, 7.64], [-12.287, 1.445, 7.983], [-5.585, 1.445, 7.983], [-15.509, -5.068, 7.983], [-8.364, 4.091, 8.615], [-18.288, -2.422, 8.615], [-11.586, -2.422, 8.615], [-5.583, 4.788, 8.985], [-15.507, -1.725, 8.985], [-8.805, -1.725, 8.985], [-10.072, 1.727, 9.221], [-3.37, 1.727, 9.221], [-13.294, -4.787, 9.221], [-6.836, -2.6, 9.527], [-3.614, 3.913, 9.527], [-13.538, -2.6, 9.527], [-6.632, -0.571, 9.63], [-3.41, 5.942, 9.63], [-13.334, -0.571, 9.63], [-8.576, 0.314, 9.787], [-1.874, 0.314, 9.787], [-15.278, 0.314, 9.787], [-12.046, 0.984, 9.957], [-5.344, 0.984, 9.957], [-15.268, -5.53, 9.957], [-7.287, 1.89, 10.097], [-17.213, -4.622, 10.1], [-13.993, 1.89, 10.101], [-7.108, 3.915, 10.236], [-17.028, -2.594, 10.232], [-10.33, -2.594, 10.237], [-3.825, -0.423, 10.526], [-17.231, -0.425, 10.527], [-10.528, -0.425, 10.522], [-11.822, 3.031, 10.766], [-5.117, 3.028, 10.766], [-15.043, -3.486, 10.764], [-9.035, 3.745, 11.135], [-2.333, 3.743, 11.134], [-12.261, -2.762, 11.138], [-1.624, -0.131, 11.764], [-15.029, -0.149, 11.759], [-8.325, -0.125, 11.768], [-12.265, 0.756, 12.092], [-5.559, 0.754, 12.097], [-15.488, -5.766, 12.097], [-6.842, 4.176, 12.328], [-16.768, -2.345, 12.328], [-10.069, -2.338, 12.332], [-3.593, -0.19, 12.753], [-16.984, -0.194, 12.768], [-10.278, -0.189, 12.762], [-10.164, 1.859, 13.006], [-3.456, 1.855, 13.014], [-13.378, -4.661, 12.986], [-12.092, 2.739, 12.829], [-5.394, 2.731, 12.829], [-15.311, -3.781, 12.822], [-8.798, 3.435, 13.133], [-2.098, 3.43, 13.116], [-12.022, -3.081, 13.133], [-7.315, -2.283, 13.349], [-4.092, 4.227, 13.333], [-14.022, -2.289, 13.349], [-3.905, 6.328, 13.355], [-13.826, -0.181, 13.345], [-7.139, -0.171, 13.383], [-7.221, 2.025, 13.628], [-17.135, -4.496, 13.642], [-13.928, 2.02, 13.625], [-5.151, -1.106, 13.777], [-18.559, -1.118, 13.777], [-11.863, -1.102, 13.783], [-2.232, -0.26, 14.244], [-15.627, -0.255, 14.246], [-8.949, -0.26, 14.251], [-5.703, 1.104, 16.684], [-3.001, -0.72, 16.58], [-3.746, 4.0, 16.704], [-10.546, 0.017, 16.572], [-7.854, -1.869, 16.61], [-8.512, 2.92, 16.67], [-15.576, -1.322, 16.576], [-12.717, -3.093, 16.677], [-13.227, 1.876, 16.642], [-17.502, -4.061, 16.663], [-18.271, 0.601, 16.703], [-6.152, 3.451, 19.08], [-3.356, 1.726, 19.026], [-0.595, -0.023, 18.973], [-10.942, 2.355, 19.044], [-8.202, 0.547, 18.991], [-5.466, -1.277, 19.036], [-15.774, 1.086, 18.958], [-13.014, -0.672, 18.906], [-10.244, -2.384, 19.032], [-17.919, -1.803, 19.073], [-15.083, -3.634, 19.088], [-5.748, 1.156, 21.744], [-2.971, -0.62, 21.744], [-3.674, 4.117, 21.744], [-10.599, -0.028, 21.744], [-7.822, -1.804, 21.744], [-8.525, 2.933, 21.744], [-15.45, -1.212, 21.744], [-12.673, -2.988, 21.744], [-13.376, 1.748, 21.744], [-17.524, -4.173, 21.744], [-18.227, 0.564, 21.744], [-6.1, 3.525, 24.22], [-3.323, 1.748, 24.22], [-0.546, -0.028, 24.22], [-10.95, 2.34, 24.22], [-8.174, 0.564, 24.22], [-5.396, -1.212, 24.22], [-15.801, 1.156, 24.22], [-13.024, -0.62, 24.22], [-10.247, -2.396, 24.22], [-17.875, -1.804, 24.22], [-15.098, -3.581, 24.22]]}, "run_times": ["search of a film's placings with PET-MAD (152 atoms): 141 s on 16 vCPUs (AMD EPYC).", "r²SCAN+rVV10 relaxation of a slab, 5 runs (44 to 152 atoms): 56 to 828 s each on 16 vCPUs (AMD EPYC).", "r²SCAN+rVV10 levels of a slab (152 atoms): 185 s on 16 vCPUs (AMD EPYC)."]}